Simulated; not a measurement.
{"formula": "Mg3Fe3O8", "space_group": "R-3m", "property": "magnetic ground state among collinear orders", "method": {"name": "r²SCAN+U (U = 2.5 eV on Fe)", "program": "dft", "known_error": "On oxides and halides with a U in our tests, it told rightly whether a magnet has a net moment or is an antiferromagnet in 158 of 184, missed measured ordered moments by 0.3 μB on average, and gave an order to 10 of 11 that really have none. Its competing phases and elements may have used any of our builds. Put on one zero, their energies agreed within 0.13 meV per atom in nine of ten, but about one magnetic run in fifty ended in another state."}, "notes": ["The moments are spins alone, and a site's is that within a sphere whose radius is about 0.4 of its atom's shortest bond.", "A label such as Fe1 counts that element's sites, in the structure's order."], "caution": "Some of these results are doubtful; see the notes after them.", "structure": {"cell": {"a": 5.906, "c": 14.484}, "sites": [["Mg", "9d", 0.5, 0, 0.5], ["Fe", "3a", 0, 0, 0], ["Fe", "6c", 0, 0, 0.3689], ["O", "6c", 0, 0, 0.2421], ["O", "18h", 0.1555, 0.8445, 0.0801]], "relaxed_in": "r²SCAN+U (U = 2.5 eV on Fe)", "starting_structure": "a calculated one from the Alexandria database"}, "values": {"magnetic_order": "ferrimagnetic", "kind_of_order_is_decided_in_this_method": false, "net_moment_μB_per_formula_unit": 6.0, "magnetisation_T": 0.48, "site_moments_μB": {"Fe1": -3.54, "Fe2": 3.74, "O1": 0.21, "O2": 0.12}, "spin_polarisation_at_fermi_level_percent": -99, "whole_band_gap_of_the_insulating_spin_eV": 2.24, "list_of_orders": [{"order": "the ground state's order (spins opposed in all of the Fe1–Fe2 pairs at 3.45 Å and none of the Fe2–Fe2 pairs at 3.83 Å)", "energy_meV_per_magnetic_atom": -62}, {"order": "spins opposed in 2/3 of the Fe1–Fe2 pairs at 3.45 Å and all of the Fe2–Fe2 pairs at 3.83 Å", "energy_meV_per_magnetic_atom": -44}, {"order": "spins opposed in half of the Fe1–Fe2 pairs at 3.45 Å and all of the Fe2–Fe2 pairs at 3.83 Å", "energy_meV_per_magnetic_atom": -40}, {"order": "parallel spins", "energy_meV_per_magnetic_atom": 0}]}, "ground_state": {"method": "r²SCAN+U", "program": "dft", "energy_above_hull_meV_per_atom": 52}, "notes_on_the_results": {"notes": ["By their coarse meshes of k-points, the list's energies can be several meV off.", "The polarisation is averaged over about 0.1 eV, and is negative since it favours the minority spin.", "The magnetic order is undecided, since the lowest states are too close to rank with confidence. One of them has opposed spins and no net moment, and the values are for another. Spins are opposed in all of the Fe1–Fe2 pairs at 3.45 Å and in none of the Fe2–Fe2 pairs at 3.56 Å.", "This is the lowest state found from 11 collinear starts. The list's distances and energies, per Fe, are from rougher runs with fewer k-points, on the structure relaxed from parallel spins. With the two compared states relaxed and with the full k-points, this state lies 66 meV per Fe below parallel spins. The list leaves out further states, from −38 up.", "The electrons with a U may settle in several states, and this is the lowest that a search found in this cell.", "It is a half-metal, with its gap in the majority spin.", "The crystal comes out as a metal with its U, which suits insulators: a U favours moments, and an order of charges or orbitals that would open a gap can be missed."]}}